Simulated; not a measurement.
{"conductor": "Rh (fcc)", "boundary": "Σ7 (111) twist boundary", "disorientation_deg": 38.2, "series": ["The resistance of grain boundaries in Rh (fcc): twist on (111)", "The resistance of the Σ7 (111) twist boundary in cubic conductors"], "method": "Landauer transmission at zero bias between two semi-infinite perfect crystals, from plane-wave PAW DFT in our DFT code, in r²SCAN, PBEsol and LAK (the meta-GGA of Lebeda, Aschebrock and Kümmel), all on one structure. The junction's potential comes from a slab of 154 atoms, with about 15 Å or more of each crystal, k-points that span 38 Å or more, a Gaussian smearing of 0.1 eV and no search for lower electronic states. The program then solved that slab again with Fermi–Dirac occupations at 300 K, on k-points that it chose for an error of 1% in the resistance (136 inequivalent ones in r²SCAN, where the table of runs counts the first run's). Each crystal's potential comes from a bulk run of its own. The plane waves fade out smoothly around 450 eV in r²SCAN, 360 eV in PBEsol and 570 eV in LAK. The conductance per area, G, is averaged over the electrons' energies at 300 K, with the atoms at rest, and is summed over 623 inequivalent k-points in r²SCAN, which the program refined. With G₁ and G₂ the perfect crystals' ballistic conductances, the specific resistance is 1/G − (1/G₁ + 1/G₂)/2, a formula that takes the arriving electrons' directions to be randomised. 1 fΩ m² is 10⁻¹⁵ Ω m².", "structure_found_by": "The clean boundary is flat, ordered and at 0 K. 1,502 trials on interatomic potentials, ranked by the learned potential PET-MAD, proposed its forms. r²SCAN relaxed the best in a periodic bicrystal, whose boundaries are about 13 Å apart, and this is the lowest that ended soundly, or the simplest that ties with it. It was then set between two perfect crystals at r²SCAN's lattice, which were held at the offset of that bicrystal's grains, and r²SCAN relaxed the 18 Å between them again, in a slab with about 7 Å or more of each.", "tests": "On 15 ordered grain boundaries in 11 conductors, 25 Å of each crystal in the slab changed the resistance by at most 0.5%. Relaxing a region about 10 Å thicker around each of those boundaries changed its resistance by at most 2%. As a second code, SIESTA with TBtrans repeated 200 of our smaller ordered boundaries in PBEsol, on the same structures and by the same formula. Of those, 95 had a guest, and 183 were drawn at random. It gave no result on 2 more. Our DFT code's whole resistance differed from SIESTA's by a median 1.3%, and by at most 20%.", "lab_check": "This method missed its lab check. As a share of what measured polycrystals show for each boundary crossed, which is itself uncertain by up to twofold, the median resistance of clean coincidence boundaries was about 90% in Al, 20% in Cu and 20% in Ni. Against less certain measurements it was about 50% in Au and 80% in Mo. Aluminium's coherent twin resisted 9 times as much as in its one measurement, in each of two programs. Earlier studies by this method missed too, as real boundaries in bulk metals resisted more than the calculated ones.", "results": {"r²SCAN": {"specific_resistance_fOhm_m2": 0.261, "conductance_per_fOhm_m2": 1.402, "perfect_crystal's_ballistic_conductance_per_fOhm_m2": 2.21, "percent_of_channels_reflected": 36.6, "percent_that_must_reflect_for_want_of_a_channel_at_the_same_wavevector_of_this_cell": 5.0, "program's_estimate_of_the_k_sum's_error_in_the_conductance_percent": 0.5}, "PBEsol": {"specific_resistance_fOhm_m2": 0.263, "conductance_per_fOhm_m2": 1.394, "perfect_crystal's_ballistic_conductance_per_fOhm_m2": 2.2, "percent_of_channels_reflected": 36.6, "percent_that_must_reflect_for_want_of_a_channel_at_the_same_wavevector_of_this_cell": 4.5, "program's_estimate_of_the_k_sum's_error_in_the_conductance_percent": 0.7}, "LAK": {"specific_resistance_fOhm_m2": 0.258, "conductance_per_fOhm_m2": 1.417, "perfect_crystal's_ballistic_conductance_per_fOhm_m2": 2.24, "percent_of_channels_reflected": 36.6, "percent_that_must_reflect_for_want_of_a_channel_at_the_same_wavevector_of_this_cell": 5.0, "program's_estimate_of_the_k_sum's_error_in_the_conductance_percent": 0.4}}, "range_across_methods_as_percent_of_their_mean": 1.6, "resistivity_that_one_such_boundary_across_a_line_every_10_nm_would_add_uOhm_cm": {"r²SCAN": 2.61, "PBEsol": 2.63, "LAK": 2.58}, "copper_calculated_likewise": {"boundary": "Σ7 (111) twist boundary", "specific_resistance_fOhm_m2": {"r²SCAN": 0.103, "PBEsol": 0.105, "LAK": 0.103}, "this_boundary's_over_that": {"r²SCAN": 2.5, "PBEsol": 2.5, "LAK": 2.5}}, "the_boundary": {"about": "In r²SCAN, for the clean boundary in the periodic bicrystal. A bond joins atoms within 3.24 Å. An atom is disturbed if its neighbours lie, as a root mean square, over a tenth of the shortest bond from their places in either grain.", "lattice_constants_A": [3.801, 3.801, 3.801], "energy_J_m2": 0.679, "excess_volume_A3_per_A2": 0.1, "repeat's_area_A2": 43.8, "the_boundary's_plane_is": "no mirror or glide plane", "disturbed_atoms_per_nm2": 32.0, "net_bonds_missing_per_nm2": 4.6, "shortest_distances_A": {"bicrystal": {"Rh–Rh": 2.44}, "bulk": {"Rh–Rh": 2.69}}}, "its_electrons": {"method": "r²SCAN", "percent_reflected_at_0.15_eV_below_the_Fermi_level_at_it_and_0.15_eV_above": [36, 37, 37], "least_and_most_Bader_charge_e": {"between_the_crystals": {"Rh": [-0.02, 0.02]}, "in_the_lower_crystal": {"Rh": 0.0}}}, "structure": {"repeat_in_the_plane_A": [[7.1103, 0.0, 0.0], [3.5552, 6.1577, 0.0]], "lower_crystal": {"fills_the_heights_below_A": 4.439, "vectors_A": [[0.5079, -2.639, 0.0], [2.5394, -0.8797, 0.0], [1.0158, -1.1729, 2.1943]], "atoms_A": [["Rh", 3.555, 4.105, 5.536]]}, "atoms_between_A": [["Rh", 3.556, 4.105, 5.542], ["Rh", 6.095, 3.227, 5.541], ["Rh", 1.526, 2.345, 5.543], ["Rh", 4.062, 1.467, 5.544], ["Rh", 6.602, 0.585, 5.542], ["Rh", 5.587, 5.862, 5.544], ["Rh", 8.128, 4.985, 5.543], ["Rh", 7.112, 2.052, 7.718], ["Rh", 5.076, 0.295, 7.738], ["Rh", 4.06, 5.571, 7.739], ["Rh", 4.573, 2.934, 7.739], ["Rh", 2.54, 1.167, 7.741], ["Rh", 6.608, 4.692, 7.742], ["Rh", 9.144, 3.809, 7.742], ["Rh", 5.598, 1.77, 9.918], ["Rh", 1.002, 0.877, 9.923], ["Rh", 7.627, 3.505, 9.925], ["Rh", 5.08, 4.408, 9.925], ["Rh", 3.055, 2.631, 9.927], ["Rh", 9.638, 5.28, 9.933], ["Rh", 3.557, -0.001, 9.942], ["Rh", 3.554, 4.103, 12.05], ["Rh", 6.109, 3.275, 12.1], ["Rh", 4.11, 1.482, 12.101], ["Rh", 1.561, 2.302, 12.105], ["Rh", 5.556, 5.892, 12.12], ["Rh", 8.109, 4.939, 12.132], ["Rh", 6.552, 0.581, 12.131], ["Rh", 6.204, 4.887, 14.404], ["Rh", 5.644, 2.257, 14.402], ["Rh", 0.636, 0.522, 14.414], ["Rh", 3.079, 1.425, 14.429], ["Rh", 8.205, 3.222, 14.434], ["Rh", 8.758, 5.85, 14.435], ["Rh", 3.643, 4.052, 14.484], ["Rh", 7.197, 2.002, 16.592], ["Rh", 5.175, 3.751, 16.602], ["Rh", 2.618, 2.883, 16.607], ["Rh", 10.254, 5.526, 16.61], ["Rh", 4.644, 1.123, 16.609], ["Rh", 2.125, 0.228, 16.612], ["Rh", 7.711, 4.656, 16.616], ["Rh", 6.181, 0.833, 18.792], ["Rh", 4.149, 2.588, 18.792], ["Rh", 1.607, 1.705, 18.794], ["Rh", 9.231, 4.35, 18.796], ["Rh", 4.661, 5.224, 18.796], ["Rh", 6.694, 3.466, 18.796], ["Rh", 7.198, 6.107, 18.816], ["Rh", 8.723, 5.814, 20.993], ["Rh", 0.595, 0.534, 20.991], ["Rh", 3.134, 1.417, 20.992], ["Rh", 5.675, 2.296, 20.991], ["Rh", 8.216, 3.173, 20.991], ["Rh", 3.643, 4.054, 20.992], ["Rh", 6.183, 4.932, 20.993]], "upper_crystal": {"fills_the_heights_above_A": 22.095, "vectors_A": [[2.0315, -1.7593, 0.0], [2.5394, 0.8797, 0.0], [1.5236, -0.2932, 2.1943]], "atoms_A": [["Rh", 3.644, -0.051, 18.804]]}}, "run_times": ["r²SCAN relaxation between two leads, in our DFT code (98 atoms): 16 s on one H200.", "r²SCAN transmission in our DFT code (154 atoms): 535 s on one H200.", "PBEsol transmission in our DFT code (154 atoms): 413 s on one H200.", "LAK transmission in our DFT code (154 atoms): 894 s on one H200."]}